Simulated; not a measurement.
{"property": "capture of carriers at a defect's level", "host": "wurtzite GaN", "formula": "GaN", "space_group": "P6_3mc", "defect": "an interstitial O", "symbol": "O_i", "level": "(-1/-2)", "method": "Every value is calculated by DFT, and not measured, in our plane-wave PAW DFT code. Each is under its method's name: the screened hybrid HSE06; DD-r²SCAN, which is r²SCAN with a share of 1/ε∞ = 0.184 of unscreened exact exchange; the middle-range hybrid HISS; or plain r²SCAN, whose gap is too narrow. The cell has 156 sites, on r²SCAN's lattice, with one mean-value k-point and smooth cutoffs centred on 510 eV (HSE06 and HISS) and 540 eV (DD-r²SCAN and r²SCAN). Each charge's start came from a search of many sites, shapes and spins in r²SCAN and HSE06. HSE06 relaxed those starts. To find two states that a downhill path joins, one charge's structure is then given the other charge and relaxed. Each method relaxed both states at those spins, and followed each along the line through the minima, with closed shells kept unpolarised. Lower electronic states were searched for at both minima's structures, and not at the other points. The points take a looser SCF tolerance than the default, which moved a test's energy by under 0.2 meV. Where the carrier leaves its orbital on the defect, the difference of the two curves is extended as a straight line. Levels have Kumagai and Oba's correction (Phys. Rev. B 89, 195205), and count from that method's own band edges. The ions beyond the cell are added, as a second vibration that a point charge displaces, to the relaxation energies, Huang–Rhys factors, light, barriers and cross-sections. Cross-sections follow Alkauskas, Yan and Van de Walle (Phys. Rev. B 90, 075202), on each method's anharmonic curves. All take HSE06's electron–phonon coupling with the bands within 26 meV of the edge, uncorrected for the cell's charge, and a point charge's Sommerfeld factor at HSE06's harmonic mean mass. That analysis is by our own code. There is no spin–orbit coupling, dispersion term, vibrational entropy or narrowing of the gap by vibrations.", "lab_check": {"result": "This kind missed most of the marks that were set before it was compared with measurements. Only its levels passed. The figures are HSE06's, mostly for Si, Ge and GaN, and no gate oxide or silicon nitride was checked.", "levels": "Passed in HSE06 and DD-r²SCAN, and missed in the other two. 55 of 57 were found, and missed by 0.13 eV on average (10% of the gap), and by up to 0.67. DD-r²SCAN's missed by 0.13, HISS's by 0.18 and r²SCAN's by 0.28. Differences within a host missed by 0.14 eV, which is 90% of their mean size, though those over 0.2 eV had the right sign in 93% of pairs. The only three in oxides (Ga₂O₃ and ZnO) were all about 0.4 eV too shallow (34 to 71% of their depth). HSE06's gaps of GaN and AlN are 8% too narrow, and the other hybrids' 5 to 16% too wide. Oxides' gaps may be further off.", "relaxation_energies": "Missed. 20 were too large by 0.17 eV on average (53% of the measured mean), as an offset and not a factor, and the other hybrids' were larger still. In GaN about 0.07 eV of that comes from how the measured ones are defined. Changes within a host were good to 28%, and those over 0.1 eV had the right sign in 96% of pairs. Ten phonon energies were 37% too low, largely as they leave out the ions beyond the cell.", "light": "Missed. All 16 energies were too low, by 0.45 eV on average (17%; DD-r²SCAN's missed by 12% and HISS's by 11%) and by up to 1.3 in ZnO, though changes over 0.2 eV within a host all had the right sign. Ten widths in GaN were within 11% on average, but their order was unreliable.", "cross_sections": "Missed badly. 30 of 44 got a value. The 16 that release under three times their relaxation energy were off by a median factor of 10, and by up to 10⁵. The other 14 were off by a median factor of about 6,000, and by up to 10¹⁰ or more, nearly all too low, as were all 7 at attractive centres.", "barriers": "Missed. The cross-sections' own had a value for only 11, which missed by 0.02 eV on average, or as much as their size. Of the 16 classical barriers on the curves, 8 were under 0.1 eV, and the rest were 0.12 to 2.3 eV. So a high barrier or a small cross-section here doesn't show that the real capture is slow."}, "known_error": "A random sample, of 69 levels of 25 defects, was repeated in HSE06 in a cell about twice as large, at one k-point. In gaps over 2 eV the levels moved by 0.3% of the gap on average, the relaxation energies by 1.5% of their mean and the barriers by 5% of theirs. In narrower gaps those were 1.3%, 7% and 27%, the last mostly in a few cases. Cross-sections typically moved under twofold, but at worst by over 10⁵ (in Ge). By the later, fuller set of those repeats, about one in nine distances between the minima, and one in seven Huang–Rhys factors, moved by 10% or more. Searching 26 crossings in all coordinates changed their barriers by about 20% of their mean, and lowered 5 by over 0.1 eV. In a small cell, VASP's HSE06 repeated 172 sums of the two relaxation energies to 0.3% of their mean in the wider gaps, and to 0.5% in the narrower. In one more it ended in another electronic state, and was 55% higher. A barrier that rests on an extended curve is rough. Searching 47 defects again, with three times the random moves, found a state that was over 0.1 eV lower at 5 of their 154 stable charges (3%), all in oxides.", "definitions": "Q is the mass-weighted distance along the straight line from the higher charge's minimum (x = 0) to the lower's (x = 1). A charge's relaxation energy is its energy at the other's structure above its own minimum. Its phonon energy is from the cell's curvature along Q about that minimum, and its Huang–Rhys factor counts the phonons in its relaxation. A barrier on the curves is the least classical energy at which the two states meet, with the carrier at its band's edge. Tunnelling or a crossing off the line can make a real activation energy far lower, and a repulsive centre's field adds to it. Marcus's is (released − λ)²/4λ, for the mean relaxation energy λ, where the two are within twofold. A capture is inverted if it releases more than the final charge's relaxation energy. Light's energies are vertical ones, between the level and that band's edge. They're given where they lie in the gap and both charges keep the carrier on the defect, and don't show that it glows. A width is at half height, for a Gaussian. It takes one vibration along the line for all those in the cell, and so is narrower than they would give wherever soft and stiff ones both take part. A cross-section is for direct capture by many phonons alone, into one final structure, and is the coefficient over √(3kT/m), with the density-of-states mass. It leaves out capture through excited or hydrogen-like states, other vibrations, Auger capture and light, so a real one can be far larger. The carrier is taken to be in its band, though many oxides trap holes by themselves. A host's atom between the sites, with an empty site beside it, has sometimes just swung aside by about 1 Å, with its bonds whole. A small v is a vacancy.", "notes_with_values_in_HSE06_unless_they_name_another_method": ["Some of these results are doubtful; see the notes after them."], "band_gap_eV": {"HSE06": 3.21, "DD-r²SCAN": 3.69, "HISS": 4.06, "r²SCAN": 2.36}, "level_above_valence_band_eV": {"HSE06": 1.79, "DD-r²SCAN": 2.04, "HISS": 2.12, "r²SCAN": 1.33}, "distance_between_the_minima_u½Å": {"HSE06": 2.65, "DD-r²SCAN": 2.72, "HISS": 2.99, "r²SCAN": 2.39}, "longest_move_of_an_atom_Å": {"HSE06": 0.22, "DD-r²SCAN": 0.24, "HISS": 0.32, "r²SCAN": 0.17}, "part_of_each_relaxation_energy_from_ions_beyond_the_cell_eV": 0.14, "states": [{"charge": -1, "net_spin_μB": 1, "structure_in_HSE06": "One O lies between the sites, with 3 Ga at 1.88 to 1.98 Å and 4 N at 2.23 to 2.41 Å.", "relaxation_energy_eV": {"HSE06": 0.77, "DD-r²SCAN": 0.8, "HISS": 0.91, "r²SCAN": 0.61}, "phonon_energy_meV": {"HSE06": 29, "DD-r²SCAN": 30, "HISS": 30, "r²SCAN": 29}, "Huang_Rhys_factor": {"HSE06": 23.0, "DD-r²SCAN": 24.0, "HISS": 27.0, "r²SCAN": 18.0}}, {"charge": -2, "net_spin_μB": 0, "structure_in_HSE06": "One O lies between the sites, with 3 Ga at 1.88 Å and 3 N at 2.37 Å.", "relaxation_energy_eV": {"HSE06": 1.06, "DD-r²SCAN": 1.14, "HISS": 1.39, "r²SCAN": 0.85}, "phonon_energy_meV": {"HSE06": 33, "DD-r²SCAN": 33, "HISS": 34, "r²SCAN": 32}, "Huang_Rhys_factor": {"HSE06": 29.0, "DD-r²SCAN": 31.0, "HISS": 38.0, "r²SCAN": 23.0}}], "electron_capture": {"reaction": "O_i(-1) + e⁻ → O_i(-2)", "centre": "repulsive", "energy_released_eV": {"HSE06": 1.42, "DD-r²SCAN": 1.65, "HISS": 1.94, "r²SCAN": 1.04}, "barrier_on_the_curves_eV": {"HSE06": 0.02, "DD-r²SCAN": 0.04, "HISS": 0.04, "r²SCAN": 0.01}, "Marcus's_barrier_eV": {"HSE06": 0.07, "DD-r²SCAN": 0.12, "HISS": 0.13, "r²SCAN": 0.03}, "emitted_light_eV": {"HSE06": 0.36, "DD-r²SCAN": 0.51, "HISS": 0.55, "r²SCAN": 0.18}, "absorbed_light_that_frees_the_carrier_eV": {"HSE06": 2.19, "DD-r²SCAN": 2.45, "HISS": 2.85, "r²SCAN": 1.64}, "doubts_on_the_cross_section": "In HSE06 and HISS the curves cross close to the minimum at which the coupling was taken, where a coupling that is linear in the move vanishes, so the cross-section may be off tenfold or more, mostly by being too small. With the coupling at O_i(-2) instead, HSE06 gives 1.4e-17 cm², though that coupling may be another orbital's.", "direct_multiphonon_cross_section_at_300_K_cm²": {"HSE06": 1.3e-18, "DD-r²SCAN": 1.1e-18, "HISS": 1e-18}, "its_range_among_the_hybrids_in_decades": 0.1, "in_HSE06": {"coupling_eV_per_u½Å": 0.022, "coupling_taken_at": "O_i(-1)", "Sommerfeld_factor_at_300_K": 0.034, "coefficient_at_300_K_cm³_per_s": 3.4e-11, "cross_section_cm²": {"150 K": 3.7e-19, "450 K": 2.2e-18}, "its_activation_energy_near_300_K_eV": 0.04}}, "hole_capture": {"reaction": "O_i(-2) + h⁺ → O_i(-1)", "centre": "attractive", "energy_released_eV": {"HSE06": 1.79, "DD-r²SCAN": 2.04, "HISS": 2.12, "r²SCAN": 1.33}, "barrier_rests_on_an_extended_curve_in": "HSE06, DD-r²SCAN, HISS and r²SCAN", "barrier_on_the_curves_eV": {"HISS": "0.5 to 0.7, by where the extension begins", "r²SCAN": "0.2 to 0.4, by where the extension begins"}, "Marcus's_barrier_eV": {"HSE06": 0.21, "DD-r²SCAN": 0.3, "HISS": 0.2, "r²SCAN": 0.12}, "emitted_light_eV": {"HSE06": 1.02, "DD-r²SCAN": 1.24, "HISS": 1.2, "r²SCAN": 0.72}, "its_width_at_0_K_eV": {"HISS": 0.38, "r²SCAN": 0.33}, "absorbed_light_that_frees_the_carrier_eV": {"HSE06": 2.85, "DD-r²SCAN": 3.18, "HISS": 3.51, "r²SCAN": 2.18}, "doubts_on_the_cross_section": "With the coupling at O_i(-2) instead, HSE06 gives 5.2e-18 cm², though that coupling may be another orbital's. An attractive centre often captures much faster through its hydrogen-like states.", "direct_multiphonon_cross_section_at_300_K_cm²": {"HSE06": 4.6e-19, "DD-r²SCAN": 1.8e-20}, "its_range_among_the_hybrids_in_decades": 1.4, "in_HSE06": {"coupling_eV_per_u½Å": 0.0016, "coupling_taken_at": "O_i(-1)", "Sommerfeld_factor_at_300_K": 23.0, "coefficient_at_300_K_cm³_per_s": 4.6e-12, "cross_section_cm²": {"150 K": 1.9e-19, "450 K": 1.4e-18}, "its_activation_energy_near_300_K_eV": 0.06}}, "agreement_between_methods": {"the_level_lies": {"in the gap's upper half": "HSE06, DD-r²SCAN, HISS and r²SCAN"}, "the_lower_barrier_on_the_curves_is": {"the electron's": "HSE06 and DD-r²SCAN"}, "the_electron's_capture_is": {"inverted": "HSE06, DD-r²SCAN, HISS and r²SCAN"}, "the_hole's_capture_is": {"inverted": "HSE06, DD-r²SCAN, HISS and r²SCAN"}, "range_of_λ_among_the_hybrids_as_percent_of_its_mean": 23}, "atoms_in_HSE06": {"orbital_that_takes_the_carrier": "By Löwdin's projections at x = 0.5 and one k-point, which can make like atoms differ, it has 47% on O1 (mostly p), 24% on N1 (mostly p) and 9% on N4 (mostly p), and 2% on the half of the atoms that is furthest from the defect.", "bonds_and_near_distances_that_change_most_Å_from_-1_to_-2": ["O1–N1 2.23 → 2.50", "Ga3–O1 1.984 → 1.881", "Ga2–N8 1.962 → 2.040", "N7–Ga1 1.960 → 2.037", "Ga1–N1 2.086 → 2.016", "Ga2–N1 2.085 → 2.016", "N4–Ga5 1.919 → 1.853"], "columns": "atom | place at x = 0, in Å from the defect's middle | move to x = 1, in Å | moments at x = 0 and 1, in μB | Bader charges likewise", "nearest_atoms": ["O1 | 0.00 0.00 0.00 | -0.13 0.08 0.16 | 0.49 0.00 | -1.07 -1.41", "Ga1 | -0.20 -1.77 -0.61 | 0.07 0.12 0.01 | 0.01 0.00 | 1.76 1.76", "Ga2 | 1.44 1.06 -0.61 | -0.07 -0.12 0.01 | 0.01 0.00 | 1.76 1.76", "Ga3 | -1.62 0.93 -0.67 | -0.01 0.00 0.07 | 0.01 0.00 | 1.75 1.76", "N1 | 1.53 -0.88 -1.36 | 0.04 -0.02 -0.02 | 0.30 0.00 | -1.52 -1.70", "N2 | -0.15 -1.91 1.41 | 0.02 -0.01 0.02 | 0.00 0.00 | -1.66 -1.66", "N3 | 1.58 1.08 1.42 | 0.02 -0.01 0.02 | 0.00 0.00 | -1.66 -1.66", "N4 | -1.74 1.00 1.35 | -0.12 0.07 0.08 | 0.07 0.00 | -1.64 -1.66", "N5 | -0.12 2.05 -1.38 | -0.01 -0.01 -0.01 | 0.00 0.00 | -1.69 -1.69", "N6 | -1.84 -0.92 -1.38 | 0.01 0.01 -0.01 | 0.00 0.00 | -1.69 -1.69", "Ga4 | 1.42 -0.82 1.91 | 0.00 0.00 0.00 | 0.00 0.00 | 1.70 1.70", "N7 | -0.14 -3.61 -1.28 | 0.01 0.04 0.02 | 0.00 0.00 | -1.68 -1.68", "N8 | 3.06 1.93 -1.27 | -0.03 -0.03 0.01 | 0.00 0.00 | -1.68 -1.68", "Ga5 | -3.32 1.91 1.95 | -0.07 0.04 0.05 | 0.01 0.00 | 1.68 1.68"]}, "curves_in_HSE06": {"columns": "x | Q in u½Å | the cell's energy in eV above its own minimum, of O_i(-1) | of O_i(-2). Brackets mark a point that the curve leaves out, as one charge's electrons are changing their state there or before it, and a dash one that wasn't obtained.", "points": ["-1.72 | -4.57 | 2.597 | –", "-1.29 | -3.43 | 1.416 | (4.488)", "-0.87 | -2.32 | 0.618 | 3.222", "-0.45 | -1.19 | 0.155 | 1.936", "0.00 | 0.00 | 0.000 | 0.917", "0.25 | 0.66 | 0.044 | 0.514", "0.50 | 1.33 | 0.172 | 0.228", "0.75 | 1.99 | 0.373 | 0.057", "1.00 | 2.65 | (0.629) | 0.000", "1.39 | 3.69 | (1.049) | 0.140", "1.81 | 4.80 | – | 0.603", "2.23 | 5.91 | – | 1.407", "2.66 | 7.05 | – | 2.612"]}, "host_crystal": {"primitive_cell_Å": ["3.1839 0.0000 0.0000", "-1.5920 2.7574 0.0000", "0.0000 0.0000 5.1846"], "supercell_matrix": [[3, -1, 1], [-2, -3, 2], [1, -2, -2]], "nearest_image_Å": 12.6, "means_over_directions_in_r²SCAN": {"optical_permittivity": 5.43, "static_permittivity": 9.95, "mean_longitudinal_optical_phonon_meV": 91}, "masses_of_one_band_and_valley_in_HSE06": {"electron": {"density_of_states": 0.2, "harmonic_mean": 0.2}, "hole": {"density_of_states": 1.4, "harmonic_mean": 0.51}}}, "notes_on_the_results": {"notes_with_values_in_HSE06_unless_they_name_another_method": ["This O_i(-1) lies 0.26 eV above the lowest that was found at that charge, and so is metastable. The level between the two charges' lowest states is at 2.06 eV from the valence band's edge.", "O_i(-1) is never the lowest charge (a negative U), by at least 0.76 eV: 0 and -2 are equal at 2.81 eV from the valence band's edge.", "In HSE06 and DD-r²SCAN the carrier changes its orbital on the defect between the minima. The curves keep to one orbital, so barriers beyond that change are less sure."]}, "run_times": ["HSE06 relaxation and search for lower electronic states in our DFT code, 4 runs (157 atoms): 19 to 43 s each on one H100.", "HSE06 in our DFT code: both charges' relaxations, the points of both curves, and the searches for lower electronic states (157 atoms): 201 s on one H100.", "HSE06 relaxation of the perfect supercell, and band edges in the primitive cell, in our DFT code (156 atoms): 16 s on one H200.", "HSE06 electron–phonon couplings with the band edges in our DFT code (157 atoms): 140 s on one H100.", "DD-r²SCAN in our DFT code: both charges' relaxations, the points of both curves, and the searches for lower electronic states (157 atoms): 245 s on one H100.", "DD-r²SCAN relaxation of the perfect supercell, and band edges in the primitive cell, in our DFT code (156 atoms): 14 s on one H200.", "HISS in our DFT code: both charges' relaxations, the points of both curves, and the searches for lower electronic states (157 atoms): 243 s on one H100.", "HISS relaxation of the perfect supercell, and band edges in the primitive cell, in our DFT code (156 atoms): 27 s on one H200.", "r²SCAN in our DFT code: both charges' relaxations, the points of both curves, and the searches for lower electronic states (157 atoms): 957 s on 32 vCPUs (AMD EPYC 9755).", "r²SCAN relaxation of the perfect supercell, and band edges in the primitive cell, in our DFT code (156 atoms): 72 s on 32 vCPUs (Intel Xeon)."]}